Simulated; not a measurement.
{"material": "amorphous Ge₁₁Te₈₉", "family": "selector and phase-change alloys", "design": {"base": "Te", "second": "Ge", "second_percent": 11, "third": null, "third_percent": 0, "fourth": null, "fourth_percent": 0}, "nominal_atomic_percent": {"Ge": 11.0, "Te": 89.0}, "method": "One cell of this glass, which learned potentials quenched from the melt and DFT then relaxed. One cell's values scatter about the glass's. The melts were cooled under a load, which was chosen to bring six trial glasses near their measured densities. So fast a quench leaves more disorder than a real glass has, and the composition may really crystallise or unmix. VASP then calculated the cells in r²SCAN+rVV10 at one k-point, without spin. A learned potential proposes how the ions follow a strain or a field, and directions in which it slides are pinned. That can leave one cell's modulus a fifth too high. The moduli are Voigt's averages, an upper bound. Neighbours are counted within 0.4 Å of the sum of their covalent radii but not across four-membered rings, and their means are over the atoms. The mean bond length averages each kind of bond's median. The formation energy is from the elements' crystals and molecules, with no correction. The electrons' responses are plain r²SCAN's. The spectrum is of independent electrons on a finer mesh, with the empty bands raised by HSE06's shift. Tauc's line is fitted where α is 100,000 to 400,000 per cm. The index is at 1550 nm, from that spectrum alone. The index leaves out the defects' absorption, below the Tauc gap or under 0.25 eV in r²SCAN. A nearly gapless cell's index can be a fifth from the others'.", "check_against_measurements": {"summary": "Against measurements on chalcogenide films and glasses, this method's mean error, and its root-mean-square error in a change, were: density 3% low and 4% (32 cases, and 1 with no value); Young's modulus 14% low and 20% (32 cases); index 7% high and 11% (18 cases); dielectric constant κ 4% high and 24% (8 cases, and 2 with no value); Tauc gap 22% low and 29% (27 cases). Over amorphous materials of all sorts, they were 1% high and 2% for 50 bond lengths, and 1% high and 13% for 53 coordination numbers. Between like materials the Tauc gap did no better than predicting no change. There were too few cases to judge dielectric constant κ. No formation energy or thermal conductivity was compared.", "properties": {"density": {"bar": "met", "least_change_taken_as_resolved": "10%"}, "Young's modulus": {"bar": "missed, with an error in a change of 20%, against a bar of 13% and 44% for predicting no change", "least_change_taken_as_resolved": "22%"}, "refractive index": {"bar": "missed, with an error in a change of 11%, against a bar of 3.5% and 22% for predicting no change", "least_change_taken_as_resolved": "13%"}, "mean bond length": {"bar": "missed, with an error in a change of 2.7% among films, against a bar of 2% and 22% for predicting no change", "least_change_taken_as_resolved": "4%"}, "mean coordination number": {"bar": "missed, with an error in a change of 13% (15% among films), against a bar of 10% and 69% for predicting no change", "least_change_taken_as_resolved": "17%"}}, "failed": {"Tauc gap, between like materials": "an error in a change of 29%, against a bar of 9% and 24% for predicting no change"}}, "atoms_in_the_cell": {"Ge": 11, "Te": 89}, "density_g_per_cm3": 5.715, "youngs_modulus_gpa": 19.494, "mean_coordination": 2.36, "mean_bond_length_angstrom": 2.778, "formation_energy_ev_per_atom": 0.103, "refractive_index": 4.979, "tauc_gap_ev": 0.265, "bulk_modulus_gpa": 15.826, "shear_modulus_gpa": 7.529, "hse06_gap_between_levels_at_gamma_ev": 0.384, "failures": ["It gave no response to a field. Its gap in r²SCAN is under 0.25 eV, which is too narrow for a finite field."], "structure_from_the_learned_potential": {"cubic_cell_side_angstrom": 15.04, "positions_angstrom": {"Ge": [[6.505, 12.056, 4.896], [0.084, 7.043, 1.856], [11.524, 8.433, 1.317], [11.762, 4.246, 7.217], [10.702, 14.775, 8.505], [8.492, 13.378, 5.598], [7.915, 2.139, 11.384], [7.057, 14.369, 8.999], [6.643, 9.144, 2.467], [13.249, 9.279, 4.733], [11.51, 6.033, 8.985]], "Te": [[0.562, 9.791, 3.289], [11.958, 2.275, 9.741], [13.98, 12.258, 6.383], [1.79, 3.905, 12.138], [5.399, 2.822, 11.086], [4.578, 2.765, 7.465], [6.503, 9.08, 11.683], [12.903, 6.915, 3.385], [2.339, 1.454, 4.067], [13.412, 6.128, 10.757], [5.792, 8.194, 0.205], [12.475, 9.225, 10.861], [5.855, 4.54, 13.284], [3.555, 6.644, 1.824], [1.989, 8.034, 10.624], [7.424, 11.456, 13.578], [1.762, 7.896, 5.411], [13.796, 8.921, 14.733], [0.739, 12.424, 4.341], [12.085, 3.751, 12.222], [0.972, 6.337, 13.12], [0.709, 11.179, 12.531], [3.925, 5.231, 6.286], [2.014, 2.027, 8.331], [3.394, 10.43, 0.849], [0.538, 4.193, 9.437], [6.68, 4.311, 5.019], [10.613, 11.358, 10.984], [7.828, 0.547, 6.818], [5.779, 0.032, 14.272], [7.045, 1.663, 2.372], [14.627, 0.805, 13.382], [14.342, 4.84, 6.671], [13.038, 13.527, 9.425], [11.774, 10.766, 2.957], [14.5, 5.004, 0.187], [7.379, 11.776, 8.77], [4.469, 13.693, 4.988], [4.661, 0.182, 9.444], [8.675, 8.887, 9.845], [1.608, 5.224, 3.419], [12.223, 1.918, 1.311], [9.785, 9.854, 4.775], [2.911, 9.605, 13.135], [14.722, 7.606, 7.263], [5.119, 12.927, 12.557], [9.054, 5.906, 10.061], [14.332, 14.998, 1.003], [11.716, 1.139, 6.29], [4.984, 10.863, 10.139], [9.144, 7.157, 13.532], [8.544, 14.679, 11.115], [10.917, 1.423, 13.507], [10.53, 5.851, 5.423], [5.169, 6.987, 8.125], [8.157, 5.957, 6.844], [0.44, 10.711, 8.309], [12.366, 13.058, 12.37], [1.711, 13.169, 10.94], [3.8, 3.354, 14.915], [4.819, 8.368, 4.167], [10.35, 4.457, 1.602], [8.557, 13.885, 14.739], [10.034, 9.902, 14.353], [14.754, 1.348, 5.262], [7.74, 6.023, 0.663], [8.857, 7.84, 3.044], [11.759, 5.967, 14.421], [11.487, 8.602, 8.31], [6.186, 9.845, 6.196], [9.037, 3.101, 9.239], [14.428, 0.855, 9.866], [3.5, 13.137, 7.502], [12.095, 14.216, 4.335], [3.944, 6.121, 10.404], [8.998, 3.032, 3.83], [9.544, 14.017, 3.322], [13.396, 3.156, 3.672], [1.377, 2.797, 1.849], [2.859, 10.355, 7.054], [6.777, 11.718, 2.34], [14.372, 11.275, 1.016], [5.287, 4.041, 2.231], [4.323, 14.695, 1.647], [2.274, 12.954, 0.931], [11.139, 12.561, 14.977], [2.202, 0.212, 12.755], [8.519, 3.003, 13.745], [10.117, 12.276, 7.299]]}}, "structure_relaxed_by_dft": {"cubic_cell_side_angstrom": 15.229, "positions_angstrom": {"Ge": [[6.668, 12.305, 4.956], [0.113, 7.164, 1.802], [11.815, 8.681, 1.202], [11.839, 4.457, 7.044], [10.851, 14.816, 8.624], [8.671, 13.661, 5.634], [7.814, 2.345, 11.382], [7.176, 14.427, 9.164], [6.71, 9.274, 2.529], [13.565, 9.564, 4.703], [11.953, 5.96, 9.137]], "Te": [[0.712, 9.92, 3.292], [12.185, 2.298, 9.835], [14.408, 12.5, 6.508], [1.803, 3.894, 12.387], [5.264, 2.984, 11.178], [4.519, 2.791, 7.224], [6.552, 8.784, 11.688], [13.099, 7.23, 3.293], [2.353, 1.685, 4.048], [13.781, 6.057, 10.991], [5.672, 8.293, 0.316], [12.46, 9.058, 11.221], [5.825, 4.767, 13.308], [3.477, 6.591, 2.169], [1.745, 8.325, 10.463], [7.26, 11.469, 13.971], [1.88, 8.095, 5.645], [13.921, 9.194, 14.793], [0.906, 12.564, 4.436], [12.142, 3.691, 12.322], [0.989, 6.202, 13.621], [0.676, 11.436, 12.646], [3.703, 5.33, 6.461], [2.089, 1.998, 8.387], [3.461, 10.427, 0.694], [0.642, 4.131, 9.652], [7.095, 4.49, 5.07], [10.753, 11.311, 11.178], [7.939, 0.535, 7.04], [5.58, 0.011, 13.867], [6.997, 1.5, 2.843], [14.647, 0.602, 13.4], [14.497, 5.014, 6.798], [13.144, 13.534, 9.67], [12.093, 11.067, 2.906], [14.507, 5.0, 0.253], [7.703, 11.838, 8.854], [4.659, 13.989, 5.091], [4.739, 0.082, 9.424], [8.626, 8.25, 9.809], [1.307, 5.545, 3.662], [12.193, 2.147, 1.384], [9.9, 10.203, 4.514], [2.748, 9.692, 13.213], [14.895, 7.787, 7.42], [5.261, 12.817, 12.472], [9.718, 5.738, 10.832], [14.927, 0.068, 0.969], [12.01, 0.938, 6.53], [5.219, 10.591, 10.088], [9.121, 7.318, 13.954], [8.568, 15.081, 11.264], [10.802, 1.471, 13.703], [10.861, 6.637, 5.741], [5.214, 6.886, 8.19], [8.333, 6.318, 6.833], [0.709, 11.086, 8.552], [12.318, 13.119, 12.582], [1.872, 13.378, 11.096], [4.119, 3.311, 15.061], [5.103, 8.435, 4.412], [10.444, 4.345, 1.774], [8.558, 13.847, 14.844], [9.919, 9.923, 14.712], [14.982, 1.75, 5.394], [7.497, 6.017, 0.716], [8.975, 8.026, 3.023], [11.838, 6.082, 14.747], [11.731, 8.538, 8.522], [6.49, 10.067, 6.273], [8.939, 3.554, 9.274], [14.5, 0.751, 10.08], [3.676, 13.418, 7.57], [12.366, 14.266, 4.487], [3.653, 6.436, 10.458], [9.117, 2.806, 4.039], [9.816, 14.59, 3.457], [13.492, 3.368, 3.715], [1.319, 2.297, 1.621], [2.917, 10.402, 7.107], [6.825, 11.864, 2.397], [14.776, 11.379, 1.037], [5.158, 4.212, 2.267], [4.626, 14.743, 1.198], [2.472, 13.102, 0.727], [11.099, 12.775, 15.218], [2.128, 0.337, 12.851], [8.456, 3.107, 13.814], [10.317, 12.433, 7.258]]}}, "run_times": ["melt and quench on a learned NEP in LAMMPS, and an anneal on PET-MAD-S 1.6, 6 runs (100 atoms): 949 to 1,029 s each on 4 vCPUs (AMD EPYC).", "r²SCAN+rVV10 relaxation in VASP, 6 runs (100 atoms): 738 to 3,631 s each on 16 vCPUs (AMD EPYC, Intel Xeon).", "a step, with no result, 4 runs: 70 to 111 s each on 16 vCPUs (AMD EPYC, Intel Xeon).", "r²SCAN+rVV10 elastic constants in VASP, 6 runs (100 atoms): 1,123 to 2,410 s each on 16 vCPUs (AMD EPYC, Intel Xeon).", "HSE06 levels in VASP, 4 runs (100 atoms): 155 to 273 s each on 16 vCPUs (AMD EPYC, Intel Xeon).", "r²SCAN optical spectrum in VASP, 4 runs (100 atoms): 601 to 811 s each on 16 vCPUs (AMD EPYC, Intel Xeon)."]}